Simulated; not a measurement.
{"formula": "Ti4GaAl", "space_group": "P4/mmm", "property": "relaxed structure and formation energy", "method": {"name": "r²SCAN", "program": "dft", "known_error": "On alloys and other crystals with few anions or none in our tests, it missed measured formation enthalpies by 0.05 eV per atom and volumes by 1.5% on average. Its competing phases and elements may have used any of our builds. Put on one zero, their energies agreed within 0.13 meV per atom in nine of ten, but about one magnetic run in fifty ended in another state."}, "notes": ["A learned potential took the relaxation's first steps, and DFT finished it. No distortion of lower symmetry was looked for, except any that an order of spins or orbitals brings, so the crystal may be unstable against one.", "The hull is built from a list of measured and predicted phases of these elements, in the same method. Most of those were relaxed by a learned potential and then loosely by DFT, which in a few left the potential's cell as it was.", "In our tests the cohesive energies of 22 transition metals missed by 0.4 eV per atom on average, and a compound carries its elements' errors in proportion.", "The states at the Fermi level are averaged over about 0.1 eV.", "A label such as Ti1 counts that element's sites, in the structure's order.", "The formation energy is relative to ω-Ti (lower in r²SCAN than its usual form), α-Ga and fcc Al.", "Our list of phases has no other structure of this formula, so none was compared."], "structure": {"cell": {"a": 3.181, "c": 9.709}, "sites": [["Ti", "2g", 0, 0, 0.3306], ["Ti", "2h", 0.5, 0.5, 0.1617], ["Ga", "1a", 0, 0, 0], ["Al", "1d", 0.5, 0.5, 0.5]], "relaxed_in": "r²SCAN", "before_relaxation": {"source": "a calculated one from the Open Quantum Materials Database", "space_group": "P4/mmm", "cell": {"a": 3.217, "c": 9.531}, "sites": [["Ti", "2g", 0, 0, 0.3298], ["Ti", "2h", 0.5, 0.5, 0.1637], ["Ga", "1a", 0, 0, 0], ["Al", "1d", 0.5, 0.5, 0.5]]}}, "values": {"formation_energy_eV_per_atom": -0.344, "energy_above_hull_meV_per_atom": 62, "cohesive_energy_eV_per_atom": 4.54, "band_gap_eV": 0.0, "states_at_fermi_level_per_eV_per_atom": 0.55, "unenhanced_sommerfeld_coefficient_mJ_per_K2_per_mol_of_atoms": 1.3, "density_g_per_cm3": 4.87, "volume_Å3_per_atom": 16.37, "magnetic_order": "none", "dimensions_of_bonding": 3, "is_polar": false, "nearest_neighbours_Å": {"Ti–Ga": 2.74, "Ti–Ti": 2.78, "Ti–Al": 2.79}, "neighbours": {"Ti1": "9 Ti (4 at 2.78, 4 at 3.18 and 1 at 3.29 Å), 4 Al at 2.79 Å and 1 Ga at 3.21 Å", "Ti2": "4 Ga at 2.74 Å and 9 Ti (4 at 2.78, 1 at 3.14 and 4 at 3.18 Å)", "Ga": "10 Ti (8 at 2.74 and 2 at 3.21 Å) and 4 Ga at 3.18 Å", "Al": "8 Ti at 2.79 Å and 4 Al at 3.18 Å"}, "lowest_mixture_of_other_formulas": [{"formula": "Ti3Al", "space_group": "P6_3/mmc", "share_of_atoms": 0.444, "formation_energy_eV_per_atom": -0.296, "structure_is_from": "the Materials Project"}, {"formula": "Ti5Ga3", "space_group": "I4/mcm", "share_of_atoms": 0.444, "formation_energy_eV_per_atom": -0.507, "structure_is_from": "the Materials Project"}, {"formula": "TiAl", "space_group": "P4/mmm", "share_of_atoms": 0.111, "formation_energy_eV_per_atom": -0.444, "structure_is_from": "the Materials Project"}], "energy_above_that_mixture_meV_per_atom": 62}, "notes_on_the_results": {"notes": ["No lower state came from starting with parallel spins."]}, "run_times": {"relaxation_and_ground_state": ["The learned potential PET-MAD, first guess at the structure, which DFT may not use (6 atoms): 18 s on 4 vCPUs (AMD EPYC).", "r²SCAN single point, 5 runs (6 atoms): from 7 s (324 k-points, light settings) to 18 s (864 k-points) on 4 vCPUs (Intel Xeon), summing to 65 s.", "r²SCAN relaxation (6 atoms, 384 k-points, 5 steps): 19 s on 4 vCPUs (Intel Xeon).", "r²SCAN relaxation (6 atoms, 864 k-points, 6 steps): 9 s on 16 vCPUs (AMD EPYC).", "r²SCAN single point with band energies (6 atoms, 432 k-points, bands at 207 k-points): 12 s on 4 vCPUs (AMD EPYC).", "Together these used 10 vCPU-minutes."]}}